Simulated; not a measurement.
{"series": "Ions by the loss of Et from SiEtₙ, in the gas", "what_changes": "the number of Et ligands, n", "about": "These values are gathered from the members' own records, and the series may have further members that aren't given here. A pair of members is compared in the methods that have both. The methods disagree on it if two put it in opposite orders, each by more than any stated margin, and it's otherwise too close to tell if one is within that margin. Signs are counted likewise. A percentage is null where the mean size is within the margin. Agreement between methods doesn't show that they're right.", "quantities": [{"quantity": "the threshold at 0 K of dissociative attachment, with the electron on what is lost, in eV", "methods_and_checks": ["A threshold is the least energy that an electron has to bring for the parts at rest, with no barrier or resonance calculated, and a negative one means that the step gives out energy. Single points in PySCF, in a triple-zeta basis with diffuse functions (quadruple zeta for CCSD(T)), on ωB97X-D3(BJ) structures, with a shared spin–orbit shift and, unless the value is vertical, zero-point energy. A member may never have been made. Each ion has the lowest form that any start reached. Other isomers weren't searched for, and may lie lower. Thresholds of attachment aren't checked against measurements."], "members": [{"member": "e⁻ + SiEt → Si + C2H5⁻", "ωB97M-V": 3.08, "PBE0-D3(BJ)": 3.16, "r²SCAN-D4": 3.06, "B2GP-PLYP-D3(BJ)": 3.07, "CCSD(T)": 3.0}, {"member": "e⁻ + SiEt2 → SiEt + C2H5⁻", "ωB97M-V": 3.28, "PBE0-D3(BJ)": 3.24, "r²SCAN-D4": 3.14, "B2GP-PLYP-D3(BJ)": 3.23, "CCSD(T)": 3.21}, {"member": "e⁻ + SiEt3 → SiEt2 + C2H5⁻", "ωB97M-V": 2.64, "PBE0-D3(BJ)": 3.01, "r²SCAN-D4": 3.02, "B2GP-PLYP-D3(BJ)": 2.86, "CCSD(T)": 2.72}, {"member": "e⁻ + SiEt4 → SiEt3 + C2H5⁻", "ωB97M-V": 4.09, "PBE0-D3(BJ)": 3.97, "r²SCAN-D4": 3.84, "B2GP-PLYP-D3(BJ)": 4.02, "CCSD(T)": 4.01}], "agreement": {"margin": 0.05, "all methods": {"on_each_member's_sign": {"agree": 4, "disagree": 0}, "on_each_pair's_order": {"agree": 5, "disagree": 0, "too_close_to_tell": 1}}, "PBE0-D3(BJ) against ωB97M-V": {"on_each_member's_sign": {"agree": 4, "disagree": 0}, "on_each_pair's_order": {"agree": 6, "disagree": 0}, "mean_difference": 0.0725, "mean_absolute_difference_as_percent_of_the_mean_size": 4.7, "mean_absolute_difference_in_changes_between_members_as_percent_of_their_mean_size": 34.9}, "r²SCAN-D4 against ωB97M-V": {"on_each_member's_sign": {"agree": 4, "disagree": 0}, "on_each_pair's_order": {"agree": 5, "disagree": 0, "too_close_to_tell": 1}, "mean_difference": -0.0075, "mean_absolute_difference_as_percent_of_the_mean_size": 6.0, "mean_absolute_difference_in_changes_between_members_as_percent_of_their_mean_size": 44.2}, "B2GP-PLYP-D3(BJ) against ωB97M-V": {"on_each_member's_sign": {"agree": 4, "disagree": 0}, "on_each_pair's_order": {"agree": 6, "disagree": 0}, "mean_difference": 0.0225, "mean_absolute_difference_as_percent_of_the_mean_size": 2.7, "mean_absolute_difference_in_changes_between_members_as_percent_of_their_mean_size": 20.0}, "CCSD(T) against ωB97M-V": {"on_each_member's_sign": {"agree": 4, "disagree": 0}, "on_each_pair's_order": {"agree": 6, "disagree": 0}, "mean_difference": -0.0375, "mean_absolute_difference_as_percent_of_the_mean_size": 2.4, "mean_absolute_difference_in_changes_between_members_as_percent_of_their_mean_size": 10.8}}}, {"quantity": "the threshold at 0 K of dissociative ionisation, in eV", "methods_and_checks": ["A threshold is the least energy that an electron has to bring for the parts at rest, with no barrier or resonance calculated, and a negative one means that the step gives out energy. Single points in PySCF, in a triple-zeta basis with diffuse functions (quadruple zeta for CCSD(T)), on ωB97X-D3(BJ) structures, with a shared spin–orbit shift and, unless the value is vertical, zero-point energy. A member may never have been made. Each ion has the lowest form that any start reached. Other isomers weren't searched for, and may lie lower. The check that follows covers only the members that are marked as within it. On 16 measured thresholds of dissociative ionisation (of halomethanes, three hydrides and three carbonyls), ωB97M-V is off by a mean of 0.25 eV (2.1%), which passes the limit of 3% that was set beforehand, as do its trends."], "members": [{"member": "e⁻ + SiEt → Si⁺ + C2H5 + 2 e⁻", "ωB97M-V": 10.73, "PBE0-D3(BJ)": 10.96, "r²SCAN-D4": 10.91, "B2GP-PLYP-D3(BJ)": 10.73, "CCSD(T)": 10.89}, {"member": "e⁻ + SiEt2 → SiEt⁺ + C2H5 + 2 e⁻", "ωB97M-V": 9.6, "PBE0-D3(BJ)": 9.66, "r²SCAN-D4": 9.56, "B2GP-PLYP-D3(BJ)": 9.66, "CCSD(T)": 9.81}, {"member": "e⁻ + SiEt3 → SiEt2⁺ + C2H5 + 2 e⁻", "ωB97M-V": 9.93, "PBE0-D3(BJ)": 9.92, "r²SCAN-D4": 9.8, "B2GP-PLYP-D3(BJ)": 9.98, "CCSD(T)": 10.14}, {"member": "e⁻ + SiEt4 → SiEt3⁺ + C2H5 + 2 e⁻", "ωB97M-V": 9.69, "PBE0-D3(BJ)": 9.59, "r²SCAN-D4": 9.47, "B2GP-PLYP-D3(BJ)": 9.64, "CCSD(T)": 9.83}], "agreement": {"margin": 0.05, "all methods": {"on_each_member's_sign": {"agree": 4, "disagree": 0}, "on_each_pair's_order": {"agree": 5, "disagree": 1}}, "PBE0-D3(BJ) against ωB97M-V": {"on_each_member's_sign": {"agree": 4, "disagree": 0}, "on_each_pair's_order": {"agree": 5, "disagree": 1}, "mean_difference": 0.045, "mean_absolute_difference_as_percent_of_the_mean_size": 1.0, "mean_absolute_difference_in_changes_between_members_as_percent_of_their_mean_size": 29.2}, "r²SCAN-D4 against ωB97M-V": {"on_each_member's_sign": {"agree": 4, "disagree": 0}, "on_each_pair's_order": {"agree": 5, "disagree": 1}, "mean_difference": -0.0525, "mean_absolute_difference_as_percent_of_the_mean_size": 1.4, "mean_absolute_difference_in_changes_between_members_as_percent_of_their_mean_size": 35.5}, "B2GP-PLYP-D3(BJ) against ωB97M-V": {"on_each_member's_sign": {"agree": 4, "disagree": 0}, "on_each_pair's_order": {"agree": 5, "disagree": 0, "too_close_to_tell": 1}, "mean_difference": 0.015, "mean_absolute_difference_as_percent_of_the_mean_size": 0.4, "mean_absolute_difference_in_changes_between_members_as_percent_of_their_mean_size": 10.5}, "CCSD(T) against ωB97M-V": {"on_each_member's_sign": {"agree": 4, "disagree": 0}, "on_each_pair's_order": {"agree": 5, "disagree": 0, "too_close_to_tell": 1}, "mean_difference": 0.18, "mean_absolute_difference_as_percent_of_the_mean_size": 1.8, "mean_absolute_difference_in_changes_between_members_as_percent_of_their_mean_size": 7.2}}}, {"quantity": "the threshold at 0 K of dissociative attachment, with the electron on what remains, in eV", "methods_and_checks": ["A threshold is the least energy that an electron has to bring for the parts at rest, with no barrier or resonance calculated, and a negative one means that the step gives out energy. Single points in PySCF, in a triple-zeta basis with diffuse functions (quadruple zeta for CCSD(T)), on ωB97X-D3(BJ) structures, with a shared spin–orbit shift and, unless the value is vertical, zero-point energy. A member may never have been made. Each ion has the lowest form that any start reached. Other isomers weren't searched for, and may lie lower. Thresholds of attachment aren't checked against measurements."], "members": [{"member": "e⁻ + SiEt → Si⁻ + C2H5", "ωB97M-V": 1.56, "PBE0-D3(BJ)": 1.32, "r²SCAN-D4": 1.09, "B2GP-PLYP-D3(BJ)": 1.48, "CCSD(T)": 1.37}, {"member": "e⁻ + SiEt2 → SiEt⁻ + C2H5", "ωB97M-V": 2.27, "PBE0-D3(BJ)": 1.89, "r²SCAN-D4": 1.63, "B2GP-PLYP-D3(BJ)": 2.08, "CCSD(T)": 2.08}, {"member": "e⁻ + SiEt3 → SiEt2⁻ + C2H5", "ωB97M-V": 1.96, "PBE0-D3(BJ)": 1.97, "r²SCAN-D4": 1.81, "B2GP-PLYP-D3(BJ)": 2.01, "CCSD(T)": 1.94}, {"member": "e⁻ + SiEt4 → SiEt3⁻ + C2H5", "ωB97M-V": 2.78, "PBE0-D3(BJ)": 2.73, "r²SCAN-D4": 2.56, "B2GP-PLYP-D3(BJ)": 2.78, "CCSD(T)": 2.73}], "agreement": {"margin": 0.05, "all methods": {"on_each_member's_sign": {"agree": 4, "disagree": 0}, "on_each_pair's_order": {"agree": 5, "disagree": 1}}, "PBE0-D3(BJ) against ωB97M-V": {"on_each_member's_sign": {"agree": 4, "disagree": 0}, "on_each_pair's_order": {"agree": 5, "disagree": 1}, "mean_difference": -0.165, "mean_absolute_difference_as_percent_of_the_mean_size": 7.9, "mean_absolute_difference_in_changes_between_members_as_percent_of_their_mean_size": 34.3}, "r²SCAN-D4 against ωB97M-V": {"on_each_member's_sign": {"agree": 4, "disagree": 0}, "on_each_pair's_order": {"agree": 5, "disagree": 1}, "mean_difference": -0.37, "mean_absolute_difference_as_percent_of_the_mean_size": 17.3, "mean_absolute_difference_in_changes_between_members_as_percent_of_their_mean_size": 43.3}, "B2GP-PLYP-D3(BJ) against ωB97M-V": {"on_each_member's_sign": {"agree": 4, "disagree": 0}, "on_each_pair's_order": {"agree": 6, "disagree": 0}, "mean_difference": -0.055, "mean_absolute_difference_as_percent_of_the_mean_size": 3.7, "mean_absolute_difference_in_changes_between_members_as_percent_of_their_mean_size": 20.2}, "CCSD(T) against ωB97M-V": {"on_each_member's_sign": {"agree": 4, "disagree": 0}, "on_each_pair's_order": {"agree": 6, "disagree": 0}, "mean_difference": -0.112, "mean_absolute_difference_as_percent_of_the_mean_size": 5.3, "mean_absolute_difference_in_changes_between_members_as_percent_of_their_mean_size": 16.4}}}]}